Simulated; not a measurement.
{"formula": "SrAu4Sn", "space_group": "F-43m", "property": "electric field gradients and quadrupole couplings", "method": {"name": "r²SCAN", "program": "dft", "known_error": "These runs use's own PAW data, which differ from the ground state's."}, "notes": ["The gradients are for atoms at rest. Vzz is the tensor's principal value of largest size. A coupling is the size of eQVzz/h, for the isotope's tabulated quadrupole moment Q (Stone, IAEA, INDC(NDS)-0833, 2021).", "Spin–orbit coupling is left out, which can move the gradients at and beside Au and Sn. In our tests it moved some heavy elements' by next to nothing, and Bi's in Bi₂Se₃ by over half."], "structure": {"cell": {"a": 8.017}, "sites": [["Sr", "4a", 0, 0, 0], ["Au", "16e", 0.6249, 0.6249, 0.6249], ["Sn", "4c", 0.25, 0.25, 0.25]], "relaxed_in": "r²SCAN", "starting_structure": "a calculated one from the Alexandria database"}, "values": {"sites": {"Sr": {"Vzz_1e21_V_per_m2": 0.0}, "Au": {"Vzz_1e21_V_per_m2": -23.0, "asymmetry": 0.0, "Vzz_axis": "along ⟨111⟩", "isotope": "197Au", "quadrupole_coupling_size_MHz": 304, "highest_NQR_line_MHz": 152}, "Sn": {"Vzz_1e21_V_per_m2": 0.0}}}, "ground_state": {"method": "r²SCAN", "program": "dft", "energy_above_hull_meV_per_atom": 92, "magnetic_order": "none"}, "notes_on_the_results": {"notes": ["Among the atoms of Au, Vzz lies along 4 different directions.", "By Löwdin's projections in the DFT code, Au's d orbitals hold 9.72 electrons, and dxy + dx²−y² − (dxz + dyz)/2 − dz² is +0.02, with z along the axis of Vzz. These counts move charge from anions to cations, so they compare only between sites with like neighbours, and to about 0.03 electron. A positive imbalance makes Vzz more positive, but uneven p orbitals, which aren't counted, often outweigh it.", "The gradient at Au is less sure than the known error says. Those of linear gold(I) were 11 to 38% too small, and those of square-planar gold(III) up to 1.9 mm/s off, most of all where the measured one is near zero."]}, "run_times": {"this_property": ["r²SCAN single point with electric field gradients (6 atoms, 15×15×15 k-mesh): 51 s on 4 vCPUs (Intel Xeon).", "r²SCAN single point with electric field gradients on a coarser k-mesh as a check (6 atoms, 11×11×11 k-mesh): 13 s on 4 vCPUs (Intel Xeon).", "r²SCAN single point (6 atoms, 9×9×9 k-mesh): 10 s on 4 vCPUs (AMD EPYC).", "Together these used 4.9 vCPU-minutes."]}}